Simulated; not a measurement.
{"subject": "A step of wet etching: the Ge–Ge bond of Ge(OGeH₃)₂(GeH₃)–GeH₃, attacked in water by OH⁻, with 3 further water molecules", "context": "The cluster is a free molecule that stands for one site of germanium under its native oxide, with no lattice to hold it. The etchant is met in TMAH, KOH and ammonia baths. Clusters and etchants are crossed systematically, so this needn't be a workable etch, and one step's rate isn't a film's etch rate.", "cluster_smiles": "[GeH3][O][Ge:1]([GeH3])([O][GeH3])[GeH3:2]", "etchant_smiles": "[OH-:3]", "numbered_atoms": "1 is the centre, 2 leaves it, and 3 or an atom like it attacks. Protons on N, O, S and halogens are free to move, so the names are of the starting forms.", "total_charge": -1, "method": {"search": "A learned potential (OrbMol-v2), with a correction for the solvent that we fitted to DFT, searched at random for the complexes, intermediates and saddles, with protons passing directly or by way of the other molecules. It kept only paths on which the named etchant breaks the named bond, though a water may bind the centre too, and which leave the cluster's other bonds whole. So an attack by another of the molecules, on another bond or on a capping group may be faster. Most of that search ran on a quicker network that we taught to copy the potential, which then refined the lowest. All structures are closed shells, so no path by way of radicals, or of the solid's own electrons and holes, was searched.", "structures_and_vibrations": "B3LYP-D4 in PySCF, in a C-PCM continuum of water with SMD's radii (but at least 2 Å for metals), then converged the lowest candidates, followed each saddle downhill to both its ends by relaxations in short steps, and gave the vibrations, by differences of its forces. Its basis is def2-SVP on H to F, and def2-TZVP on heavier atoms without the main groups' f functions, with diffuse functions on N, chalcogens and halogens. Every structure, vibration and energy here is from DFT or beyond. ", "energies": "Final energies are single points by PySCF, in the def2-TZVPD basis with density fitting, in SMD's continuum of water at 25 °C, with SMD18's radii for Br and I and at least 2 Å for each metal. Elements past Kr have def2's scalar-relativistic core potentials, and there is no other relativity, no spin–orbit coupling and no counterpoise correction. The second continuum is C-PCM, with 1.2 times the van der Waals radii (1.32 Å for H, and at least 2.4 Å for metals) and no surface tensions. The values in a vacuum are on the same structures. There most ions with two or more negative charges don't bind their last electrons, which only the basis holds in.", "charges_and_bond_orders": "Charges, Wiberg's bond orders (both in intrinsic atomic orbitals) and frontier levels are ωB97M-V's in SMD. Atoms are numbered by their lines in that point's own structure, and angles are in degrees.", "free_energies": "A free energy adds to each method's energy the zero-point and thermal terms of a rigid rotor and harmonic oscillator, with Grimme's free-rotor entropy for soft modes, at 1 mol/L. Each state is the lowest arrangement that was found for it, with no symmetry number or entropy of conformers, so values are for one bond. Changes of conformer and of hydrogen bonds, the moves of protons away from an intermediate's centre or within the reactants' and products' complexes, and a metal's uptake of water are all taken to be fast.", "barriers_and_rates": "The barrier is the largest rise in free energy along the path, from the separate reactants, their complex, or any intermediate that is reached before that rise's top. B3LYP-D4, with estimated thermal terms, judges which minima off the path are so reached. But where such a minimum seemed deep enough to raise the barrier, and its way in lay within about 30 kJ/mol of that top, ωB97M-V at 25 °C settles it for all methods. Every method's barrier is along the path that is lowest by ωB97M-V, which needn't be its own lowest. Rates are Eyring's, with no tunnelling or recrossing. The continuum is that of pure water at 25 °C at every temperature, which is a rough stand-in for a hot or concentrated bath, and its own entropy is counted in the energy. Bringing molecules together costs a gas's entropy here, so a barrier from the separate reactants probably grows too fast with temperature, by roughly 15 kJ/mol in 100 K, and these rates give no reliable activation energy."}, "known_errors": "These calculations missed their check against measurements, in every method. On 31 measured rates of molecules in water, ωB97M-V's barriers are 13 kJ/mol (17%) off on average, which is over a hundredfold in rate. It orders 49 of 53 clearly different pairs of molecules' rates rightly, but its differences are about as far off as the measured ones are large. Against 19 etch rates of Si, Ge and their compounds, each taken as one site's barrier, it's 27 kJ/mol (30%) off, and orders only 16 of 21 clear pairs rightly, so it doesn't predict selectivities. Its 22 activation energies are 30 kJ/mol (51%) too low on average. No molecule tested an oxidation, fluoride's attack on Si, or any bond of Si or Ge but Si–O, and nothing tested HfO₂, ZrO₂, a low-k film or any III–V compound but AlN. For bonds of Ge, ωB97M-V rightly makes SiGe slower than Si in TMAH, but with a barrier 40 kJ/mol (46%) too high. That of Ge in H₂O₂ is 57 (83%) too high, which wrongly makes it slower than Si there, though it really etches far faster. Water's own path also runs in such a bath, so a barrier above water's doesn't mean that this etchant slows the step. In our own tests, three new searches in place of the one, with an earlier and less thorough way of following them up, moved 102 barriers by 4 kJ/mol (6%) on average, 13 of them by over 10, and by at most 26. Converging and vibrating the structures again in a triple-zeta basis on every atom moved 21 smaller cases' barriers by 1.2 kJ/mol (1.4%) on average, and by at most 4. The forces leave out the grid's response. Adding it, on a finer grid, moved 34 structures' free energies by 0.3 kJ/mol on average (0.4% of a typical barrier), and by at most 3.", "separate_reactants": {"about": "The zero of every level is the cluster alone at 1 mol/L, and the etchant together with its waters at 1 mol/L, each in the continuum.", "cluster": {"centre": "Ge3", "centre's_charge": 0.91, "centre's_neighbours": [{"atoms": "Ge3–Ge5", "group": "GeH₃, which leaves", "length_ang": 2.447, "bond_order": 0.93, "charge": 0.26}, {"atoms": "Ge3–O2", "group": "O(Ge)", "length_ang": 1.816, "bond_order": 0.75, "charge": -0.95, "hydrogen_bonds_accepted": 0, "angle_from_the_leaving_atom": 105}, {"atoms": "Ge3–Ge4", "group": "GeH₃", "length_ang": 2.448, "bond_order": 0.92, "charge": 0.26, "angle_from_the_leaving_atom": 121}, {"atoms": "Ge3–O6", "group": "O(Ge)", "length_ang": 1.815, "bond_order": 0.75, "charge": -0.94, "hydrogen_bonds_accepted": 0, "angle_from_the_leaving_atom": 111}], "highest_filled_eV": -8.86, "lowest_empty_eV": 0.987}, "etchant_with_its_waters": {"molecules": "OH⁻ + 3 H₂O", "highest_filled_eV": -9.85}}, "mechanism": "associative: the centre takes a new group, and the bond breaks afterwards", "lowest_path_found": [{"point": "the reactants' complex", "molecules": "Ge₅H₁₂O₂ + OH⁻ + 3 H₂O", "free_energy_at_25_C_kJ_per_mol": {"ωB97M-V": 31.0, "PBE0-D3(BJ)": 34.1, "r²SCAN-D4": 29.7, "LC-ωPBE-D3(BJ)": 35.6, "ωB97M-V in C-PCM": 41.6}, "energy_without_thermal_terms_by_ωB97M-V_kJ_per_mol": -45.5, "centre": "Ge3", "centre's_charge": 0.9, "centre's_neighbours": [{"atoms": "Ge3–Ge7", "group": "GeH₃, which leaves", "length_ang": 2.444, "bond_order": 0.94, "charge": 0.27}, {"atoms": "Ge3–O2", "group": "O(Ge)", "length_ang": 1.816, "bond_order": 0.75, "charge": -0.91, "hydrogen_bonds_accepted": 1, "angle_from_the_leaving_atom": 107}, {"atoms": "Ge3–Ge4", "group": "GeH₃", "length_ang": 2.455, "bond_order": 0.92, "charge": 0.24, "angle_from_the_leaving_atom": 118}, {"atoms": "Ge3–O5", "group": "O(Ge)", "length_ang": 1.825, "bond_order": 0.72, "charge": -0.9, "hydrogen_bonds_accepted": 2, "angle_from_the_leaving_atom": 108}]}, {"point": "saddle 1", "what": "Between the two ends of its descents, Ge3–O9 forms.", "unstable_mode_per_cm": "82i", "that_mode_mostly_changes": ["Ge3–O9"], "free_energy_at_25_C_kJ_per_mol": {"ωB97M-V": 38.0, "PBE0-D3(BJ)": 41.9, "r²SCAN-D4": 37.8, "LC-ωPBE-D3(BJ)": 41.1, "ωB97M-V in C-PCM": 41.6}, "energy_without_thermal_terms_by_ωB97M-V_kJ_per_mol": -28.2, "centre": "Ge3", "centre's_charge": 0.89, "centre's_neighbours": [{"atoms": "Ge3–Ge7", "group": "GeH₃, which leaves", "length_ang": 2.45, "bond_order": 0.93, "charge": 0.26}, {"atoms": "Ge3–O2", "group": "O(Ge)", "length_ang": 1.82, "bond_order": 0.73, "charge": -0.9, "hydrogen_bonds_accepted": 1, "angle_from_the_leaving_atom": 112}, {"atoms": "Ge3–Ge4", "group": "GeH₃", "length_ang": 2.445, "bond_order": 0.93, "charge": 0.25, "angle_from_the_leaving_atom": 124}, {"atoms": "Ge3–O5", "group": "O(Ge)", "length_ang": 1.828, "bond_order": 0.72, "charge": -0.96, "hydrogen_bonds_accepted": 0, "angle_from_the_leaving_atom": 103}, {"atoms": "Ge3–O9", "group": "OH", "length_ang": 3.298, "bond_order": 0.04, "charge": -0.99, "hydrogen_bonds_accepted": 2, "angle_from_the_leaving_atom": 73}]}, {"point": "intermediate 1", "what": "an adduct", "molecules": "Ge₅H₁₃O₃⁻ + 3 H₂O", "free_energy_at_25_C_kJ_per_mol": {"ωB97M-V": 25.4, "PBE0-D3(BJ)": 34.6, "r²SCAN-D4": 24.9, "LC-ωPBE-D3(BJ)": 33.2, "ωB97M-V in C-PCM": 17.6}, "energy_without_thermal_terms_by_ωB97M-V_kJ_per_mol": -54.7, "centre": "Ge3", "centre's_charge": 0.92, "centre's_neighbours": [{"atoms": "Ge3–Ge7", "group": "GeH₃, which leaves", "length_ang": 2.45, "bond_order": 0.91, "charge": 0.22}, {"atoms": "Ge3–O2", "group": "O(Ge)", "length_ang": 2.053, "bond_order": 0.42, "charge": -0.92, "hydrogen_bonds_accepted": 2, "angle_from_the_leaving_atom": 93}, {"atoms": "Ge3–Ge4", "group": "GeH₃", "length_ang": 2.446, "bond_order": 0.92, "charge": 0.22, "angle_from_the_leaving_atom": 124}, {"atoms": "Ge3–O5", "group": "O(Ge)", "length_ang": 1.846, "bond_order": 0.68, "charge": -0.9, "hydrogen_bonds_accepted": 1, "angle_from_the_leaving_atom": 119}, {"atoms": "Ge3–O8", "group": "OH", "length_ang": 1.983, "bond_order": 0.51, "charge": -0.95, "hydrogen_bonds_accepted": 0, "angle_from_the_leaving_atom": 87}]}, {"point": "saddle 2", "what": "Between the two ends of its descents, Ge3–Ge7 breaks.", "unstable_mode_per_cm": "63i", "that_mode_mostly_changes": ["Ge3–Ge7"], "free_energy_at_25_C_kJ_per_mol": {"ωB97M-V": 53.1, "PBE0-D3(BJ)": 63.0, "r²SCAN-D4": 57.4, "LC-ωPBE-D3(BJ)": 72.3, "ωB97M-V in C-PCM": 49.9}, "energy_without_thermal_terms_by_ωB97M-V_kJ_per_mol": -18.1, "centre": "Ge3", "centre's_charge": 1.24, "centre's_neighbours": [{"atoms": "Ge3–Ge7", "group": "GeH₃, which leaves", "length_ang": 3.256, "bond_order": 0.22, "charge": -0.35}, {"atoms": "Ge3–O2", "group": "O(Ge)", "length_ang": 1.852, "bond_order": 0.64, "charge": -0.9, "hydrogen_bonds_accepted": 2, "angle_from_the_leaving_atom": 175}, {"atoms": "Ge3–Ge4", "group": "GeH₃", "length_ang": 2.429, "bond_order": 0.91, "charge": 0.28, "angle_from_the_leaving_atom": 80}, {"atoms": "Ge3–O5", "group": "O(Ge)", "length_ang": 1.804, "bond_order": 0.73, "charge": -0.91, "hydrogen_bonds_accepted": 1, "angle_from_the_leaving_atom": 85}, {"atoms": "Ge3–O8", "group": "OH", "length_ang": 1.816, "bond_order": 0.73, "charge": -0.87, "hydrogen_bonds_accepted": 0, "angle_from_the_leaving_atom": 80}]}, {"point": "intermediate 2", "what": "an intermediate with the bond broken and a new group on the centre", "molecules": "Ge₄H₁₀O₃ + GeH₃⁻ + 3 H₂O", "free_energy_at_25_C_kJ_per_mol": {"ωB97M-V": 44.5, "PBE0-D3(BJ)": 51.6, "r²SCAN-D4": 45.4, "LC-ωPBE-D3(BJ)": 65.9, "ωB97M-V in C-PCM": 41.9}, "energy_without_thermal_terms_by_ωB97M-V_kJ_per_mol": -28.3, "centre": "Ge3", "centre's_charge": 1.32, "centre's_neighbours": [{"atoms": "Ge3–Ge7", "group": "GeH₃, which leaves", "length_ang": 4.129, "bond_order": 0, "charge": -0.39}, {"atoms": "Ge3–O2", "group": "O(Ge)", "length_ang": 1.795, "bond_order": 0.76, "charge": -0.91, "hydrogen_bonds_accepted": 1, "angle_from_the_leaving_atom": 152}, {"atoms": "Ge3–Ge4", "group": "GeH₃", "length_ang": 2.438, "bond_order": 0.9, "charge": 0.26, "angle_from_the_leaving_atom": 85}, {"atoms": "Ge3–O5", "group": "O(Ge)", "length_ang": 1.804, "bond_order": 0.72, "charge": -0.92, "hydrogen_bonds_accepted": 1, "angle_from_the_leaving_atom": 80}, {"atoms": "Ge3–O8", "group": "OH", "length_ang": 1.799, "bond_order": 0.76, "charge": -0.84, "hydrogen_bonds_accepted": 1, "angle_from_the_leaving_atom": 52}]}, {"point": "saddle 3", "what": "Between the two ends of its descents, H24 moves from O8 to Ge7.", "unstable_mode_per_cm": "1394i", "that_mode_mostly_changes": ["O8–H24", "Ge7–H24"], "free_energy_at_25_C_kJ_per_mol": {"ωB97M-V": 71.8, "PBE0-D3(BJ)": 71.8, "r²SCAN-D4": 56.6, "LC-ωPBE-D3(BJ)": 81.9, "ωB97M-V in C-PCM": 63.8}, "energy_without_thermal_terms_by_ωB97M-V_kJ_per_mol": 9.5, "centre": "Ge3", "centre's_charge": 1.3, "centre's_neighbours": [{"atoms": "Ge3–Ge7", "group": "GeH₄, which leaves", "length_ang": 4.109, "bond_order": 0, "charge": -0.07}, {"atoms": "Ge3–O2", "group": "O(Ge)", "length_ang": 1.808, "bond_order": 0.73, "charge": -0.92, "hydrogen_bonds_accepted": 1, "angle_from_the_leaving_atom": 143}, {"atoms": "Ge3–Ge4", "group": "GeH₃", "length_ang": 2.434, "bond_order": 0.9, "charge": 0.23, "angle_from_the_leaving_atom": 76}, {"atoms": "Ge3–O5", "group": "O(Ge)", "length_ang": 1.821, "bond_order": 0.69, "charge": -0.93, "hydrogen_bonds_accepted": 1, "angle_from_the_leaving_atom": 108}, {"atoms": "Ge3–O8", "group": "O", "length_ang": 1.759, "bond_order": 0.89, "charge": -0.95, "hydrogen_bonds_accepted": 2, "angle_from_the_leaving_atom": 44}], "other_changing_bonds": [{"atoms": "Ge7–H24", "length_ang": 1.785, "bond_order": 0.62}, {"atoms": "O8–H24", "length_ang": 1.315, "bond_order": 0.32}]}, {"point": "the products' complex", "molecules": "Ge₄H₉O₃⁻ + GeH₄ + 3 H₂O", "free_energy_at_25_C_kJ_per_mol": {"ωB97M-V": -2.0, "PBE0-D3(BJ)": 12.2, "r²SCAN-D4": -2.1, "LC-ωPBE-D3(BJ)": 1.6, "ωB97M-V in C-PCM": -2.2}, "energy_without_thermal_terms_by_ωB97M-V_kJ_per_mol": -65.7, "centre": "Ge3", "centre's_charge": 1.29, "centre's_neighbours": [{"atoms": "Ge3–Ge7", "group": "GeH₄, which leaves", "length_ang": 4.238, "bond_order": 0, "charge": 0.38}, {"atoms": "Ge3–O2", "group": "O(Ge)", "length_ang": 1.817, "bond_order": 0.71, "charge": -0.96, "hydrogen_bonds_accepted": 0}, {"atoms": "Ge3–Ge4", "group": "GeH₃", "length_ang": 2.438, "bond_order": 0.89, "charge": 0.22}, {"atoms": "Ge3–O5", "group": "O(Ge)", "length_ang": 1.825, "bond_order": 0.67, "charge": -0.92, "hydrogen_bonds_accepted": 1}, {"atoms": "Ge3–O8", "group": "O", "length_ang": 1.735, "bond_order": 0.99, "charge": -1.02, "hydrogen_bonds_accepted": 2}]}], "barrier": {"at_25_C_kJ_per_mol": {"ωB97M-V": 71.8, "PBE0-D3(BJ)": 71.8, "r²SCAN-D4": 57.4, "LC-ωPBE-D3(BJ)": 81.9, "ωB97M-V in C-PCM": 63.8}, "range_over_the_methods_kJ_per_mol": 24.5, "that_range_as_percent_of_ωB97M-V's_barrier": 34, "by_ωB97M-V_it_runs": "from the separate reactants to saddle 3", "its_parts_by_ωB97M-V_kJ_per_mol": {"energy_in_a_vacuum": -70.6, "the_continuum": 80.2, "zero_point_energy": 1.3, "thermal_enthalpy": -3.2, "minus_T_times_entropy": 64.2}, "the_same_rise_by_the_structures'_B3LYP-D4_kJ_per_mol": 79.3}, "rates": [{"celsius": 25, "barrier_by_ωB97M-V_kJ_per_mol": 71.8, "log10_of_the_rate_per_second_with_1_mol_per_L_of_etchant": {"ωB97M-V": 0.2, "PBE0-D3(BJ)": 0.2, "r²SCAN-D4": 2.7, "LC-ωPBE-D3(BJ)": -1.6, "ωB97M-V in C-PCM": 1.6}, "log10_of_the_dilute_rate_constant_from_the_separate_reactants_by_ωB97M-V_L_per_mol_s": 0.2}, {"celsius": 80, "barrier_by_ωB97M-V_kJ_per_mol": 83.3, "log10_of_the_rate_per_second_with_1_mol_per_L_of_etchant": {"ωB97M-V": 0.5, "PBE0-D3(BJ)": 0.5, "r²SCAN-D4": 2.8, "LC-ωPBE-D3(BJ)": -1.0, "ωB97M-V in C-PCM": 1.7}}], "net_reaction": {"about": "That bond's reaction with the neutral reagent, between separate molecules in the continuum with no explicit water, each at 1 mol/L but for water, which is pure. Against eight measured equilibria, ωB97M-V's net reactions are 28 kJ/mol (109%) too favourable for the four in which HF replaces a borate's OH, and 6 (47%) off on average for the rest.", "smiles": "O + [GeH3][O][Ge]([GeH3])([GeH3])[O][GeH3] >> [GeH4] + [OH][Ge]([GeH3])([O][GeH3])[O][GeH3]", "free_energy_at_25_C_kJ_per_mol": {"ωB97M-V": -26.1, "PBE0-D3(BJ)": -13.8, "r²SCAN-D4": -25.4, "LC-ωPBE-D3(BJ)": -21.9, "ωB97M-V in C-PCM": -25.5}, "energy_without_thermal_terms_by_ωB97M-V_kJ_per_mol": -8.0}, "starts_in_the_search": 8243, "series": ["Ge–GeH₃, with GeH₃ or OGeH₃ on the centre, in which what changes is the number of OGeH₃ groups on the centre", "Ge(OGeH₃)₂(GeH₃)–GeH₃ with each etchant"], "structures_ang": {"the separate cluster": ["Ge 1.355 -1.612 1.815", "O 1.202 -0.003 0.991", "Ge 0.255 0.313 -0.527", "Ge 1.249 -0.912 -2.399", "Ge -0.002 2.745 -0.608", "O -1.348 -0.492 -0.255", "Ge -2.552 -0.132 1.053", "H 0.048 -1.889 2.579", "H 2.550 -1.450 2.767", "H 1.610 -2.682 0.737", "H 0.749 -0.321 -3.731", "H 2.783 -0.789 -2.339", "H 0.853 -2.399 -2.327", "H 1.380 3.412 -0.741", "H -0.868 3.133 -1.821", "H -0.684 3.235 0.684", "H -3.147 -1.495 1.439", "H -1.819 0.532 2.231", "H -3.613 0.807 0.452"], "the reactants' complex": ["Ge -2.615 1.367 -0.347", "O -1.530 0.306 0.658", "Ge -0.567 -1.113 0.061", "Ge -2.057 -2.604 -1.199", "O 0.667 -0.340 -1.039", "Ge 0.905 -0.559 -2.831", "Ge 0.603 -2.029 2.002", "O 2.039 2.158 1.773", "O 3.066 0.125 0.412", "O 0.841 2.504 -0.563", "O -0.375 1.738 2.782", "H -2.050 1.425 -1.775", "H -4.014 0.726 -0.323", "H -2.593 2.731 0.355", "H -2.585 -1.896 -2.460", "H -1.305 -3.885 -1.605", "H -3.241 -2.975 -0.287", "H 2.396 -0.278 -3.058", "H 0.002 0.466 -3.538", "H 0.514 -2.004 -3.181", "H 1.704 -2.982 1.502", "H -0.415 -2.834 2.834", "H 1.219 -0.926 2.873", "H 2.592 2.888 2.083", "H 2.749 0.907 0.960", "H 2.285 -0.096 -0.135", "H 0.691 1.564 -0.780", "H 1.313 2.453 0.327", "H -0.792 1.230 2.053", "H 0.554 1.932 2.447"], "saddle 1": ["Ge 1.143 0.478 2.563", "O -0.110 0.133 1.295", "Ge -0.354 0.983 -0.296", "Ge -1.913 -0.378 -1.599", "O -1.307 2.461 0.203", "Ge -2.365 2.536 1.671", "Ge 1.731 1.920 -1.176", "O 0.526 -3.597 0.004", "O 1.532 -1.579 -1.166", "O 1.173 -1.017 -3.657", "O -1.325 -2.307 1.597", "H 1.635 1.920 2.356", "H 2.277 -0.543 2.370", "H 0.420 0.292 3.905", "H -3.293 -0.297 -0.913", "H -1.489 -1.848 -1.716", "H -2.032 0.234 -3.009", "H -3.238 1.270 1.728", "H -3.211 3.804 1.470", "H -1.468 2.649 2.918", "H 2.950 1.179 -0.598", "H 1.809 3.408 -0.774", "H 1.752 1.822 -2.712", "H 1.228 -4.052 0.490", "H 2.302 -1.179 -0.740", "H 0.985 -2.777 -0.447", "H 0.949 -0.076 -3.689", "H 1.341 -1.207 -2.664", "H -0.690 -2.839 1.060", "H -0.958 -1.396 1.524"], "intermediate 1": ["Ge -0.360 -1.046 -2.294", "O 0.313 -1.067 -0.625", "Ge -0.440 0.250 0.759", "Ge 1.449 -0.142 2.262", "O -0.212 1.533 -0.548", "Ge -1.254 2.997 -0.740", "Ge -2.580 -0.936 0.894", "O -1.221 1.591 1.994", "O 2.948 -0.926 -0.992", "O 2.429 1.845 -1.190", "O 0.219 -3.457 0.555", "H -0.349 -2.504 -2.803", "H -1.804 -0.507 -2.260", "H 0.527 -0.163 -3.194", "H 0.912 -0.430 3.684", "H 2.307 1.141 2.357", "H 2.382 -1.309 1.876", "H -2.732 2.601 -0.586", "H -0.844 4.082 0.271", "H -0.952 3.461 -2.179", "H -3.758 -0.031 0.464", "H -2.632 -2.216 0.032", "H -2.846 -1.352 2.360", "H -0.577 2.277 2.224", "H 1.967 -1.018 -0.804", "H 3.379 -1.149 -0.154", "H 2.740 0.916 -1.137", "H 1.468 1.770 -0.970", "H -0.728 -3.642 0.644", "H 0.250 -2.567 0.100"], "saddle 2": ["Ge -2.663 1.357 0.773", "O -1.599 0.323 -0.285", "Ge 0.251 0.399 -0.318", "Ge 0.814 -1.242 -2.019", "O 0.563 -0.050 1.401", "Ge 1.406 0.886 2.708", "Ge 3.479 0.800 -0.471", "O 0.323 2.196 -0.562", "O -2.503 0.299 -2.893", "O -2.438 -2.272 -0.172", "O -0.648 -2.457 2.017", "H -3.847 0.454 1.150", "H -3.110 2.561 -0.073", "H -1.851 1.792 2.002", "H -0.430 -2.042 -2.459", "H 1.399 -0.477 -3.216", "H 1.869 -2.183 -1.419", "H 0.596 0.564 3.974", "H 1.363 2.380 2.357", "H 2.846 0.359 2.801", "H 4.313 0.812 -1.833", "H 4.223 -0.458 0.165", "H 4.365 1.902 0.271", "H 1.263 2.442 -0.612", "H -2.111 -0.506 -3.263", "H -2.189 0.309 -1.958", "H -2.158 -1.326 -0.262", "H -2.041 -2.713 -0.939", "H -0.185 -1.604 1.850", "H -1.298 -2.506 1.284"], "intermediate 2": ["Ge 3.063 -2.167 -0.430", "O 2.186 -0.609 -0.064", "Ge 0.536 -0.418 0.618", "Ge -0.158 -2.114 2.226", "O -0.564 -0.329 -0.809", "Ge -0.996 -1.705 -1.927", "Ge -2.518 1.853 2.218", "O 0.625 1.270 1.233", "O 0.710 3.114 -0.854", "O -1.810 2.015 -1.451", "O 2.487 1.310 -2.106", "H 2.042 -3.159 -1.007", "H 4.132 -1.754 -1.449", "H 3.668 -2.670 0.890", "H -1.691 -2.184 2.193", "H 0.461 -3.458 1.812", "H 0.344 -1.691 3.614", "H 0.113 -1.800 -2.986", "H -1.085 -2.979 -1.071", "H -2.347 -1.294 -2.525", "H -3.510 0.604 2.356", "H -3.329 2.776 3.244", "H -3.268 2.445 0.922", "H -0.250 1.512 1.657", "H -0.189 2.893 -1.185", "H 0.772 2.547 -0.051", "H -1.385 1.153 -1.214", "H -2.343 2.233 -0.665", "H 1.874 2.000 -1.769", "H 2.428 0.607 -1.423"], "saddle 3": ["Ge 3.426 -1.119 0.068", "O 1.728 -1.018 -0.585", "Ge 0.238 -0.570 0.337", "Ge 0.036 -1.741 2.462", "O 0.492 1.209 0.631", "Ge -0.851 2.398 0.938", "Ge -3.781 -1.359 0.658", "O -1.103 -0.760 -0.784", "O -1.038 0.905 -2.845", "O 2.371 2.344 -1.078", "O 1.701 0.345 -3.005", "H 3.626 -2.553 0.589", "H 4.320 -0.811 -1.140", "H 3.575 -0.082 1.192", "H -1.106 -1.095 3.264", "H -0.281 -3.223 2.202", "H 1.358 -1.618 3.240", "H -1.937 1.686 1.761", "H -0.184 3.543 1.713", "H -1.389 2.866 -0.425", "H -5.081 -1.622 -0.190", "H -3.794 -2.616 1.603", "H -4.300 -0.252 1.646", "H -2.246 -1.016 -0.185", "H -1.106 0.291 -2.052", "H -1.147 1.793 -2.473", "H 1.740 1.966 -0.422", "H 2.246 1.757 -1.853", "H 0.747 0.585 -3.060", "H 1.740 -0.231 -2.206"], "the products' complex": ["Ge 3.428 0.006 -1.269", "O 2.695 -0.284 0.362", "Ge 0.941 -0.098 0.801", "Ge 0.588 -1.399 2.833", "O 0.077 -0.834 -0.629", "Ge -0.088 -2.593 -1.032", "Ge -3.197 0.053 -0.103", "O 0.503 1.580 0.864", "O 0.212 3.083 -1.224", "O -0.082 0.819 -2.827", "O -1.321 2.108 2.684", "H 4.941 -0.147 -1.039", "H 2.896 -1.054 -2.249", "H 3.066 1.428 -1.734", "H -0.908 -1.417 3.191", "H 1.075 -2.844 2.618", "H 1.381 -0.763 3.990", "H 1.297 -3.253 -0.908", "H -1.092 -3.214 -0.045", "H -0.610 -2.610 -2.476", "H -3.076 -1.056 -1.160", "H -4.690 0.355 0.138", "H -2.500 1.329 -0.598", "H -2.561 -0.414 1.216", "H 0.322 2.490 -0.402", "H -0.635 3.534 -1.097", "H -0.032 0.182 -2.077", "H -0.003 1.689 -2.373", "H -2.001 1.430 2.563", "H -0.629 1.893 1.980"]}, "run_times": ["search by a learned potential (OrbMol-v2) plus a model of solvation (30 atoms): 1,028 s on 32 vCPUs (AMD EPYC).", "convergence of saddles, with the descents to their ends, by B3LYP-D4 in C-PCM water, in PySCF, 3 runs (30 atoms): 1,438 to 2,250 s each on 16 vCPUs (AMD EPYC).", "relaxation of the lowest candidates by B3LYP-D4 in C-PCM water, in PySCF, 4 runs (30 atoms): 981 to 1,171 s each on 16 vCPUs (AMD EPYC, Intel Xeon).", "vibrations by B3LYP-D4 in C-PCM water, in PySCF, 7 runs (30 atoms): 1,266 to 1,467 s each on 32 vCPUs (AMD EPYC, Intel Xeon).", "search by a learned potential (OrbMol-v2) plus a model of solvation, 3 runs (11 to 19 atoms): 176 to 298 s each on 16 vCPUs (AMD EPYC).", "relaxation of the lowest candidates by B3LYP-D4 in C-PCM water, in PySCF, 2 runs (17 to 19 atoms): 324 to 475 s each on 8 vCPUs (AMD EPYC, Intel Xeon).", "vibrations by B3LYP-D4 in C-PCM water, in PySCF, 2 runs (17 to 19 atoms): 472 to 982 s each on 16 vCPUs (AMD EPYC).", "relaxation of the lowest candidates by B3LYP-D4 in C-PCM water, in PySCF, 3 runs (3 to 11 atoms): 17 to 108 s each on 4 vCPUs (AMD EPYC).", "vibrations by B3LYP-D4 in C-PCM water, in PySCF, 3 runs (3 to 11 atoms): 7 to 101 s each on 4 vCPUs (AMD EPYC).", "search by a learned potential (OrbMol-v2) plus a model of solvation, 2 runs (3 to 5 atoms): 10 to 15 s each on 4 vCPUs (AMD EPYC).", "def2-TZVPD single points in PySCF, in four functionals in SMD water, and in ωB97M-V also in C-PCM and a vacuum, 7 runs (30 atoms): 906 to 1,633 s each on 8 vCPUs (AMD EPYC, Intel Xeon).", "def2-TZVPD single points in PySCF, in four functionals in SMD water, and in ωB97M-V also in C-PCM and a vacuum, 5 runs (3 to 19 atoms): 18 to 444 s each on 4 vCPUs (AMD EPYC)."]}